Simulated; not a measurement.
{"formula": "Ca6Au5", "space_group": "Immm", "property": "Mössbauer parameters", "of": {"nucleus": "197Au"}, "method": {"name": "r²SCAN", "program": "dft", "known_error": "Those of linear gold(I) were 11 to 38% too small, and those of square-planar gold(III) up to 1.9 mm/s off, most of all where the measured one is near zero."}, "notes": ["Spin–orbit coupling is left out, which can move the gradients at and beside Au. In our tests it moved some heavy elements' by next to nothing, and Bi's in Bi₂Se₃ by over half.", "The line was fitted to shifts from −1.47 to +2.45 mm/s, so one outside that range may be further off."], "caution": "Some of these results are doubtful; see the notes after them.", "values": {"sites": {"Au1": {"isomer_shift_mm_per_s": null, "quadrupole_splitting_mm_per_s": 0.77, "Vzz_1e21_V_per_m2": 7.27, "asymmetry": 0.07, "Vzz_axis": "along b"}, "Au2": {"isomer_shift_mm_per_s": null, "quadrupole_splitting_mm_per_s": 0.11}, "Au3": {"isomer_shift_mm_per_s": null, "quadrupole_splitting_mm_per_s": -0.45, "Vzz_1e21_V_per_m2": -4.25, "asymmetry": 0.21, "Vzz_axis": "along b"}}}, "structure": {"cell": {"a": 5.094, "b": 7.21, "c": 15.279}, "sites": [["Ca", "4g", 0, 0.2464, 0], ["Ca", "8l", 0, 0.2519, 0.3324], ["Au", "2b", 0, 0.5, 0.5], ["Au", "4i", 0, 0, 0.1675], ["Au", "4j", 0.5, 0, 0.3359]], "relaxed_in": "r²SCAN", "starting_structure": "a calculated one from the Alexandria database"}, "ground_state": {"method": "r²SCAN", "program": "dft", "energy_above_hull_meV_per_atom": 52, "magnetic_order": "none"}, "notes_on_the_results": {"notes": ["The parameters are for atoms at rest. Velocities are for the γ ray of 77.3 keV. The splitting has the sign of eQVzz, for the ground level's tabulated quadrupole moment Q of +547 mb (Stone, IAEA, INDC(NDS)-0833, 2021). A site's number counts its element's sites in the structure's order.", "At Au1 the isomer shift comes out as +6.73 mm/s.", "At Au2 the isomer shift comes out as +6.46 mm/s.", "At Au2, a coarser mesh of k-points changes the quadrupole splitting by 0.05 mm/s.", "So its gradient, in 10²¹ V/m², isn't given as a value: Vzz = +1.00 along b and η = 0.00.", "At Au3 the isomer shift comes out as +6.92 mm/s.", "At Au3, a coarser mesh of k-points changes the quadrupole splitting by 0.06 mm/s.", "By Löwdin's projections in the DFT code, Au1's d orbitals hold 9.70 electrons, and dxy + dx²−y² − (dxz + dyz)/2 − dz² is 0.00, with z along the axis of Vzz; Au2's d orbitals hold 9.70 electrons, and dxy + dx²−y² − (dxz + dyz)/2 − dz² is 0.00, with z along the axis of Vzz; Au3's d orbitals hold 9.71 electrons, and dxy + dx²−y² − (dxz + dyz)/2 − dz² is 0.00, with z along the axis of Vzz. These counts move charge from anions to cations, so they compare only between sites with like neighbours, and to about 0.03 electron. A positive imbalance makes Vzz more positive, but uneven p orbitals, which aren't counted, often outweigh it.", "The isomer shift is against a source in Pt, from the density at the nucleus by a straight line that is fitted to the measured shifts of 12 sites. It misses those by nearly a fifth of their range, so the shift isn't given as a value."]}, "run_times": {"this_property": ["r²SCAN single point with electric field gradients (11 atoms, 648 k-points): 2.5 min on 4 vCPUs (Intel Xeon).", "r²SCAN single point with electric field gradients on a coarser k-mesh as a check (11 atoms, 320 k-points): 36 s on 4 vCPUs (Intel Xeon).", "r²SCAN single point (11 atoms, 320 k-points): 49 s on 4 vCPUs (AMD EPYC).", "Together these used 15 vCPU-minutes."]}}